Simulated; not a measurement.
{"formula": "BaBPO5", "space_group": "P3_221", "property": "lattice thermal conductivity", "of": {"temperature_K": 600}, "method": {"name": "the phonons' Boltzmann equation with three-phonon, four-phonon and isotope scattering, and wave-like tunnelling between branches, on forces from r²SCAN", "program": "The DFT code, phono3py 4.13 and FourPhonon 1.3, with our own scripts for the force constants", "known_error": "In our test of r²SCAN near 300 K on 7 crystals with such strongly damped phonons, it was typically a factor of 1.4 from the measured value, and mostly too low."}, "notes": ["The conductivity is a mean over directions, for the perfect lattice as it is at 0 K, whether or not that survives to this temperature.", "The force constants were fitted to the forces in 58 randomly displaced supercells, with Born charges found by perturbation theory with r²SCAN.", "The strongest bonds set the cubic forces' share, which says little of a loosely held atom.", "The carriers' medians are weighted by the heat that each mode carries, and that of the free path needn't be the product of the other two. These medians follow whichever modes still carry the heat, so more scattering can raise them.", "The carriers' speed along a direction is only its part that way, and the figures that name no direction are of the mean.", "Branches are counted from the lowest at each wavevector.", "The phonons' mesh has 343 wavevectors, and a listed mode's share of the heat is that of all its equivalent wavevectors together. The modes nearest Γ also stand for the longer waves that the mesh misses, so their shares, and those of the lowest frequencies, depend on the mesh. The four-phonon rates are sampled at random, so the lifetime and share of a mode that is scattered mostly that way can be far off.", "Tunnelling between branches is in the conductivity, and is left out of the shares of the heat and of the medians.", "The grains' walls are taken to scatter every phonon. The values by axis within one grain have the bulk crystal's tunnelling.", "An element's sites are numbered in the order in which the structure lists them.", "Wavevectors q are in the reciprocal axes of the conventional cell.", "The remaining notes are on the crystal's structure and ground state.", "The gap in r²SCAN is typically 20 to 30% too narrow, by our tests."], "caution": "Some of these results are doubtful; see the notes after them.", "values": {"conductivity_W_per_m_K": 1.7, "conductivity_by_axis_W_per_m_K": {"a": 1.0, "b": 1.0, "c": 3.0}, "isotopically_pure_conductivity_W_per_m_K": 1.7, "conductivity_in_100_nm_grains_W_per_m_K": 1.6, "conductivity_by_axis_within_one_100_nm_grain_W_per_m_K": {"a": 0.91, "b": 0.91, "c": 2.9}, "frequency_below_which_heat_is_carried_in_100_nm_grains_cm-1": {"50%": 102, "90%": 690}, "percent_of_heat_by_the_lowest_three_branches_in_100_nm_grains": 47, "lattice_thermal_diffusivity_mm2_per_s": 0.62, "isochoric_heat_capacity_MJ_per_m3_K": 2.72, "heat_carriers": {"median_free_path_nm": 2.8, "median_speed_km_per_s": 3.0, "median_lifetime_ps": 1.4, "percent_of_heat_capacity_that_carries_half_the_heat": 1.8}, "heat_carriers_along_the_best_direction": {"median_speed_km_per_s": 2.6, "median_lifetime_ps": 0.6, "percent_of_heat_capacity_that_carries_half_the_heat": 2.1}, "heat_carriers_along_the_worst_direction": {"median_speed_km_per_s": 2.1, "median_lifetime_ps": 4.2, "percent_of_heat_capacity_that_carries_half_the_heat": 0.14}, "frequency_below_which_heat_is_carried_cm-1": {"50%": 70, "90%": 674}, "percent_of_heat_by_frequency_cm-1": {"0 to 100": 55, "100 to 200": 6, "200 to 300": 7, "300 to 400": 1, "400 to 500": 7, "500 to 600": 6, "600 to 700": 9, "700 to 800": 6, "over 800": 3}, "percent_of_heat_by_branch": {"1": 18, "2": 18, "3": 17, "4": 1, "5": 1, "6": 0, "7 to 72": 46}, "modes_that_carry_the_most_heat": [{"branch": 3, "at": "q = (1/7, 0, 0)", "equivalent_wavevectors": 6, "frequency_cm-1": 44, "speed_km_per_s": 5.2, "lifetime_ps": 5.4, "percent_of_heat": 5.7}, {"branch": 3, "at": "q = (0, 1/7, 1/7)", "equivalent_wavevectors": 6, "frequency_cm-1": 59, "speed_km_per_s": 5.3, "lifetime_ps": 4.1, "percent_of_heat": 3.8}, {"branch": 1, "at": "q = (1/7, 0, 0)", "equivalent_wavevectors": 6, "frequency_cm-1": 21, "speed_km_per_s": 2.6, "lifetime_ps": 13, "percent_of_heat": 3.5}, {"branch": 2, "at": "q = (1/7, 0, 0)", "equivalent_wavevectors": 6, "frequency_cm-1": 25, "speed_km_per_s": 3.1, "lifetime_ps": 9.3, "percent_of_heat": 3.4}, {"branch": 3, "at": "q = (1/7, 0, 1/7)", "equivalent_wavevectors": 6, "frequency_cm-1": 56, "speed_km_per_s": 5.0, "lifetime_ps": 3.6, "percent_of_heat": 2.9}, {"branch": 1, "at": "q = (0, 0, 1/7)", "equivalent_wavevectors": 2, "frequency_cm-1": 18, "speed_km_per_s": 3.1, "lifetime_ps": 19, "percent_of_heat": 2.3}, {"branch": 2, "at": "q = (0, 0, 1/7)", "equivalent_wavevectors": 2, "frequency_cm-1": 20, "speed_km_per_s": 2.6, "lifetime_ps": 27, "percent_of_heat": 2.2}, {"branch": 3, "at": "q = (0, 0, 1/7)", "equivalent_wavevectors": 2, "frequency_cm-1": 47, "speed_km_per_s": 6.0, "lifetime_ps": 4.0, "percent_of_heat": 1.8}], "heat_capacity_weighted_anharmonic_linewidth_percent_of_frequency": 5.1, "that_linewidth_without_four_phonon_scattering_percent": 2.9, "cubic_forces_at_classical_thermal_displacements_percent_of_harmonic": 19, "four_phonon_percent_of_heat_carrying_phonons_scattering": 23, "tunnelling_percent_of_conductivity": 34}, "structure": {"cell": {"a": 7.136, "c": 6.996}, "sites": [["Ba", "3a", 0.3939, 0, "2/3"], ["B", "3a", 0.9069, 0, "2/3"], ["P", "3b", 0.3891, 0, "1/6"], ["O", "3b", 0.9596, 0, "1/6"], ["O", "6c", 0.1391, 0.3216, 0.9633], ["O", "6c", 0.1433, 0.5702, 0.7006]], "relaxed_in": "r²SCAN", "starting_structure": "a measured one from the Crystallography Open Database"}, "ground_state": {"method": "r²SCAN", "program": "dft", "energy_above_hull_meV_per_atom": 0, "magnetic_order": "none"}, "notes_on_the_results": {"notes": ["The conductivity would be 26% higher without four-phonon scattering, and unchanged in the relaxation-time approximation.", "Our own correction for the longest sound waves, which phono3py's mesh samples poorly, gives 8% of the conductivity.", "Tunnelling isn't calculated again for the mean values without four-phonon scattering, with one isotope of each element and in grains, but is held at 0.58 W/(m K).", "By the fitted force constants, the lowest optical mode at Γ is 85 cm⁻¹, with 66% of its kinetic energy on Ba and 30% on O (20% on O3); and the lowest mode of the waves that double the cell, at M, is 50 cm⁻¹, moving the atoms mostly along c, with 52% of its kinetic energy on Ba and 34% on O (14% on O2 and 13% on O3).", "At 600 K its phonons are strongly damped. Heat then also shifts their frequencies, which is left out, and can change the value by a third or more.", "A separate calculation of its harmonic spectrum, by frozen waves, found no imaginary mode at its own wavevectors."]}, "run_times": {"this_property": ["Drawing of randomly displaced supercells: 2 s on 4 vCPUs (AMD EPYC).", "r²SCAN single point, 56 runs: from 7 s (72 atoms, 4 k-points) to 31 s (120 atoms, 2×2×2 k-mesh) on 16 vCPUs, summing to 12 min.", "r²SCAN single point, 6 runs (2 k-points): from 10 s (72 atoms) to 15 s (96 atoms) on 4 vCPUs (AMD EPYC), summing to 78 s.", "r²SCAN DFPT permittivity and Born charges with their ground state (24 atoms, 48 k-points, further k-points of its own for the field's response): 18 s on 16 vCPUs (AMD EPYC).", "phono3py and FourPhonon, phonon Boltzmann transport with three-phonon scattering and randomly sampled four-phonon processes, after a fit of force constants to given forces (24 atoms, 343 three-phonon q-points): 6.2 min on 16 vCPUs (AMD EPYC).", "Together these used 5.2 vCPU-hours."]}}